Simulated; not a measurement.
{"formula": "Ba2MgTe3O12", "space_group": "R-3m", "property": "electronic permittivity and Born charges", "method": {"name": "HSE06 perturbation theory, with the ions held, on the structure from r²SCAN", "program": "dft", "known_error": "In our tests of HSE06 on 19 crystals without moments, the electronic permittivity was typically 2% from the measured one, and at worst 35% too low."}, "notes": ["The indices and the reflectance, at normal incidence, hold well below the gap and above the vibrations, and the polarisability is by Clausius and Mossotti's relation. A single permittivity is a mean over directions, and the single index and the reflectance follow from the mean electronic permittivity. The principal indices are listed lowest first, and the birefringence is their spread.", "Tensors have x along a and y in the plane of a and b, and a Born tensor is that of the atom at its site's listed position, with a row for each direction of the field. An element's sites are numbered in the structure's order.", "The values leave out spin–orbit coupling.", "The remaining notes are on the crystal's structure and ground state.", "The gap in r²SCAN is typically 20 to 30% too narrow, by our tests."], "caution": "Some of these results are doubtful; see the notes after them.", "structure": {"cell": {"a": 7.28, "c": 17.138}, "sites": [["Ba", "6c", 0, 0, 0.3505], ["Mg", "3a", 0, 0, 0], ["Te", "9d", 0.5, 0, 0.5], ["O", "18h", 0.1307, 0.8693, 0.1916], ["O", "18h", 0.1389, 0.8611, 0.9392]], "relaxed_in": "r²SCAN", "starting_structure": "a calculated one from the Alexandria database"}, "values": {"electronic_permittivity": 3.37, "refractive_index": 1.84, "principal_refractive_indices": [1.83, 1.839, 1.839], "birefringence": 0.009, "reflectance_below_the_gap": 0.087, "electronic_polarisability_Å3_per_formula_unit": 27.6, "electronic_permittivity_tensor": [[3.38, 0, 0], [0, 3.38, 0], [0, 0, 3.35]], "born_charges_e": [{"site": "Ba", "mean": 2.75, "tensor": [[2.65, 0, 0], [0, 2.65, 0], [0, 0, 2.97]]}, {"site": "Mg", "mean": 2.37, "tensor": [[2.23, 0, 0], [0, 2.23, 0], [0, 0, 2.65]]}, {"site": "Te", "mean": 5.24, "tensor": [[5.18, 0, 0], [0, 6.58, 1.25], [0, -0.07, 3.96]]}, {"site": "O1", "mean": -2.11, "tensor": [[-1.95, -0.94, -0.06], [-0.94, -3.03, 0.03], [-0.15, 0.09, -1.34]]}, {"site": "O2", "mean": -1.83, "tensor": [[-1.89, 0.32, -0.05], [0.32, -1.52, 0.03], [0.1, -0.06, -2.07]]}]}, "ground_state": {"method": "r²SCAN", "program": "dft", "energy_above_hull_meV_per_atom": 55, "magnetic_order": "none"}, "notes_on_the_results": {"notes": ["Those differ slightly, which adds to the error of any difference between the runs, and can by itself fail a check.", "The field's k-mesh was a little too coarse. So HSE06's response is corrected by two thirds of the change that r²SCAN shows from that mesh to a converged one, since HSE06's electronic permittivity changed by about that share in our tests. Uncorrected, the mean electronic permittivity is 3.35.", "The structure's stability wasn't tested in HSE06. In r²SCAN a vibration at Γ is imaginary, at 28i cm⁻¹."]}, "run_times": {"this_property": ["HSE06 single point (18 atoms, 16 k-points): 19 s on 16 vCPUs (Intel Xeon).", "HSE06 DFPT permittivity and Born charges with their ground state (18 atoms, 16 k-points): 3.8 min on 16 vCPUs (AMD EPYC).", "r²SCAN DFPT permittivity and Born charges with their ground state (18 atoms, 16 k-points): 82 s on 4 vCPUs (Intel Xeon).", "r²SCAN DFPT permittivity and Born charges with their ground state (18 atoms, 4×4×4 k-mesh, further k-points of its own for the field's response): 17 s on 16 vCPUs (Intel Xeon).", "Together these used 76 vCPU-minutes."]}}